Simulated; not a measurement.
{"property": "capture of carriers at a defect's level", "host": "α-quartz SiO₂", "formula": "SiO2", "space_group": "P3_221", "defect": "C on a site of Si next to Zr on a site of Si", "symbol": "C_Si–Zr_Si", "level": "(0/-1)", "series": ["Capture at the levels of C_Si–Zr_Si in α-quartz SiO₂", "Capture at the (0/-1) level of C_Si in α-quartz SiO₂, alone and with a neighbouring defect", "Capture at the (0/-1) level of Zr_Si in α-quartz SiO₂, alone and with a neighbouring defect"], "method": "Every value is calculated by DFT, and not measured, in our plane-wave PAW DFT code. Each is under its method's name: the screened hybrid HSE06; DD-r²SCAN, which is r²SCAN with a share of 1/ε∞ = 0.417 of unscreened exact exchange; the middle-range hybrid HISS; or plain r²SCAN, whose gap is too narrow. The cell has 144 sites, on r²SCAN's lattice, with one mean-value k-point and smooth cutoffs centred on 510 eV (HSE06 and HISS) and 540 eV (DD-r²SCAN and r²SCAN). Each charge's start came from a search of many sites, shapes and spins in r²SCAN and HSE06, on an earlier build. HSE06 relaxed those starts. To find two states that a downhill path joins, one charge's structure is then given the other charge and relaxed. Each method relaxed both states at those spins, and followed each along the line through the minima, with closed shells kept unpolarised. Lower electronic states were searched for at both minima's structures, and not at the other points. The points take a looser SCF tolerance than the default, which moved a test's energy by under 0.2 meV. Where the carrier leaves its orbital on the defect, the difference of the two curves is extended as a straight line. Levels have Kumagai and Oba's correction (Phys. Rev. B 89, 195205), and count from that method's own band edges. The ions beyond the cell are added, as a second vibration that a point charge displaces, to the relaxation energies, Huang–Rhys factors, light, barriers and cross-sections. Cross-sections follow Alkauskas, Yan and Van de Walle (Phys. Rev. B 90, 075202), on each method's anharmonic curves. All take HSE06's electron–phonon coupling with the bands within 26 meV of the edge, uncorrected for the cell's charge, and a point charge's Sommerfeld factor at HSE06's harmonic mean mass. That analysis is by our own code. There is no spin–orbit coupling, dispersion term, vibrational entropy or narrowing of the gap by vibrations.", "lab_check": {"result": "This kind missed most of the marks that were set before it was compared with measurements. Only its levels passed. The figures are HSE06's, mostly for Si, Ge and GaN, and no gate oxide or silicon nitride was checked.", "levels": "Passed in HSE06 and DD-r²SCAN, and missed in the other two. 55 of 57 were found, and missed by 0.13 eV on average (10% of the gap), and by up to 0.67. DD-r²SCAN's missed by 0.13, HISS's by 0.18 and r²SCAN's by 0.28. Differences within a host missed by 0.14 eV, which is 90% of their mean size, though those over 0.2 eV had the right sign in 93% of pairs. The only three in oxides (Ga₂O₃ and ZnO) were all about 0.4 eV too shallow (34 to 71% of their depth). HSE06's gaps of GaN and AlN are 8% too narrow, and the other hybrids' 5 to 16% too wide. Oxides' gaps may be further off.", "relaxation_energies": "Missed. 20 were too large by 0.17 eV on average (53% of the measured mean), as an offset and not a factor, and the other hybrids' were larger still. In GaN about 0.07 eV of that comes from how the measured ones are defined. Changes within a host were good to 28%, and those over 0.1 eV had the right sign in 96% of pairs. Ten phonon energies were 37% too low, largely as they leave out the ions beyond the cell.", "light": "Missed. All 16 energies were too low, by 0.45 eV on average (17%; DD-r²SCAN's missed by 12% and HISS's by 11%) and by up to 1.3 in ZnO, though changes over 0.2 eV within a host all had the right sign. Ten widths in GaN were within 11% on average, but their order was unreliable.", "cross_sections": "Missed badly. 30 of 44 got a value. The 16 that release under three times their relaxation energy were off by a median factor of 10, and by up to 10⁵. The other 14 were off by a median factor of about 6,000, and by up to 10¹⁰ or more, nearly all too low, as were all 7 at attractive centres.", "barriers": "Missed. The cross-sections' own had a value for only 11, which missed by 0.02 eV on average, or as much as their size. Of the 16 classical barriers on the curves, 8 were under 0.1 eV, and the rest were 0.12 to 2.3 eV. So a high barrier or a small cross-section here doesn't show that the real capture is slow."}, "known_error": "A random sample, of 69 levels of 25 defects, was repeated in HSE06 in a cell about twice as large, at one k-point. In gaps over 2 eV the levels moved by 0.3% of the gap on average, the relaxation energies by 1.5% of their mean and the barriers by 5% of theirs. In narrower gaps those were 1.3%, 7% and 27%, the last mostly in a few cases. Cross-sections typically moved under twofold, but at worst by over 10⁵ (in Ge). By the later, fuller set of those repeats, about one in nine distances between the minima, and one in seven Huang–Rhys factors, moved by 10% or more. Searching 26 crossings in all coordinates changed their barriers by about 20% of their mean, and lowered 5 by over 0.1 eV. In a small cell, VASP's HSE06 repeated 172 sums of the two relaxation energies to 0.3% of their mean in the wider gaps, and to 0.5% in the narrower. In one more it ended in another electronic state, and was 55% higher. A barrier that rests on an extended curve is rough. Searching 61 defects again, with three times the random moves, found a lower state at 7 of their 183 stable charges (4%).", "definitions": "Q is the mass-weighted distance along the straight line from the higher charge's minimum (x = 0) to the lower's (x = 1). A charge's relaxation energy is its energy at the other's structure above its own minimum. Its phonon energy is from the cell's curvature along Q about that minimum, and its Huang–Rhys factor counts the phonons in its relaxation. A barrier on the curves is the least classical energy at which the two states meet, with the carrier at its band's edge. Tunnelling or a crossing off the line can make a real activation energy far lower, and a repulsive centre's field adds to it. Marcus's is (released − λ)²/4λ, for the mean relaxation energy λ, where the two are within twofold. A capture is inverted if it releases more than the final charge's relaxation energy. Light's energies are vertical ones, between the level and that band's edge. They're given where they lie in the gap and both charges keep the carrier on the defect, and don't show that it glows. A width is at half height, for a Gaussian. It takes one vibration along the line for all those in the cell, and so is narrower than they would give wherever soft and stiff ones both take part. A cross-section is for direct capture by many phonons alone, into one final structure, and is the coefficient over √(3kT/m), with the density-of-states mass. It leaves out capture through excited or hydrogen-like states, other vibrations, Auger capture and light, so a real one can be far larger. The carrier is taken to be in its band, though many oxides trap holes by themselves. A host's atom between the sites, with an empty site beside it, has sometimes just swung aside by about 1 Å, with its bonds whole. A small v is a vacancy.", "notes_with_values_in_HSE06_unless_they_name_another_method": ["Some of these results are doubtful; see the notes after them."], "band_gap_eV": {"HSE06": 7.82, "DD-r²SCAN": 10.58, "HISS": 8.97, "r²SCAN": 6.61}, "level_above_valence_band_eV": {"HSE06": 6.38, "DD-r²SCAN": 7.97, "HISS": 7.05, "r²SCAN": 5.43}, "distance_between_the_minima_u½Å": {"HSE06": 2.89, "DD-r²SCAN": 2.97, "HISS": 2.92, "r²SCAN": 2.87}, "longest_move_of_an_atom_Å": {"HSE06": 0.31, "DD-r²SCAN": 0.32, "HISS": 0.32, "r²SCAN": 0.33}, "part_of_each_relaxation_energy_from_ions_beyond_the_cell_eV": 0.33, "states": [{"charge": 0, "net_spin_μB": 0, "structure_in_HSE06": "One Zr lies 0.69 Å from a 4-fold site of Si, with 5 O at 1.91 to 2.15 Å. One C lies between the sites, with 3 O at 1.24 to 1.30 Å. A 4-fold site of Si is empty, 2.44 Å from the Zr and 1.03 Å from the C. Those two atoms are 2.98 Å apart.", "relaxation_energy_eV": {"HSE06": 2.53, "DD-r²SCAN": 2.74, "HISS": 2.66, "r²SCAN": 2.44}, "phonon_energy_meV": {"HSE06": 46, "DD-r²SCAN": 47, "HISS": 46, "r²SCAN": 45}, "Huang_Rhys_factor": {"HSE06": 51.0, "DD-r²SCAN": 55.0, "HISS": 53.0, "r²SCAN": 49.0}}, {"charge": -1, "net_spin_μB": 1, "structure_in_HSE06": "One Zr lies 0.73 Å from a 4-fold site of Si, with 5 O at 1.94 to 2.14 Å. One C lies between the sites, with 3 O at 1.30 to 1.38 Å. A 4-fold site of Si is empty, 2.38 Å from the Zr and 1.32 Å from the C. Those two atoms are 3.04 Å apart.", "relaxation_energy_eV": {"HSE06": 1.7, "DD-r²SCAN": 2.0, "HISS": 1.87, "r²SCAN": 1.57}, "phonon_energy_meV": {"HSE06": 50, "DD-r²SCAN": 51, "HISS": 51, "r²SCAN": 49}, "Huang_Rhys_factor": {"HSE06": 30.0, "DD-r²SCAN": 35.0, "HISS": 33.0, "r²SCAN": 28.0}}], "electron_capture": {"reaction": "C_Si–Zr_Si(0) + e⁻ → C_Si–Zr_Si(-1)", "centre": "neutral", "energy_released_eV": {"HSE06": 1.44, "DD-r²SCAN": 2.61, "HISS": 1.93, "r²SCAN": 1.18}, "barrier_rests_on_an_extended_curve_in": "r²SCAN", "barrier_on_the_curves_eV": {"HSE06": 0.03, "DD-r²SCAN": "not found, as the level stops moving", "HISS": 0.0, "r²SCAN": 0.08}, "Marcus's_barrier_eV": {"HSE06": 0.05, "DD-r²SCAN": 0.01, "HISS": 0.01, "r²SCAN": 0.09}, "emitted_light_eV": {"DD-r²SCAN": 0.62, "HISS": 0.06}, "absorbed_light_that_frees_the_carrier_eV": {"HSE06": 3.96, "DD-r²SCAN": 5.35, "HISS": 4.59, "r²SCAN": 3.62}, "direct_multiphonon_cross_section_at_300_K_cm²": {"HSE06": 4.3e-15, "HISS": 6.3e-15, "r²SCAN": 5.4e-16}, "its_range_among_the_hybrids_in_decades": 0.2, "in_HSE06": {"coupling_eV_per_u½Å": 0.021, "coupling_taken_at": "C_Si–Zr_Si(-1)", "Sommerfeld_factor_at_300_K": 1.0, "coefficient_at_300_K_cm³_per_s": 7.1e-08, "cross_section_cm²": {"150 K": 6.2e-15, "450 K": 3.4e-15}, "its_activation_energy_near_300_K_eV": -0.01}}, "hole_capture": {"reaction": "C_Si–Zr_Si(-1) + h⁺ → C_Si–Zr_Si(0)", "centre": "attractive", "energy_released_eV": {"HSE06": 6.38, "DD-r²SCAN": 7.97, "HISS": 7.05, "r²SCAN": 5.43}, "barrier_on_the_curves_eV": {"DD-r²SCAN": "over 2.5", "HISS": "over 2.5"}, "Marcus's_barrier_eV": {"HSE06": 2.16, "DD-r²SCAN": "over 2.5", "HISS": "over 2.5", "r²SCAN": 1.47}, "emitted_light_eV": {"HSE06": 3.86, "DD-r²SCAN": 5.23, "HISS": 4.39, "r²SCAN": 2.99}, "its_width_at_0_K_eV": {"HSE06": 0.88, "DD-r²SCAN": 0.92, "HISS": 0.91, "r²SCAN": 0.86}, "absorbed_light_that_frees_the_carrier_eV": {"DD-r²SCAN": 9.96, "HISS": 8.92}, "doubts_on_the_cross_section": "An attractive centre often captures much faster through its hydrogen-like states.", "direct_multiphonon_cross_section_at_300_K_cm²": {"HSE06": "under 1e-24", "DD-r²SCAN": "under 1e-24", "HISS": "under 1e-24", "r²SCAN": 5.7e-23}, "in_HSE06": {"coupling_eV_per_u½Å": 0.012, "coupling_taken_at": "C_Si–Zr_Si(0)", "Sommerfeld_factor_at_300_K": 63.0}}, "agreement_between_methods": {"the_level_lies": {"in the gap's upper half": "HSE06, DD-r²SCAN, HISS and r²SCAN"}, "the_lower_barrier_on_the_curves_is": {"the electron's": "HSE06, HISS and r²SCAN"}, "the_electron's_capture_is": {"not inverted": "HSE06 and r²SCAN", "inverted": "DD-r²SCAN and HISS"}, "the_hole's_capture_is": {"inverted": "HSE06, DD-r²SCAN, HISS and r²SCAN"}, "range_of_λ_among_the_hybrids_as_percent_of_its_mean": 11}, "atoms_in_HSE06": {"orbital_that_takes_the_carrier": "By Löwdin's projections at x = 0.5 and one k-point, which can make like atoms differ, it has 54% on C1 (mostly p), 11% on O1 (mostly p), 11% on Zr1 (mostly d), 10% on O2 (mostly p) and 8% on O3 (mostly p), and 0% on the half of the atoms that is furthest from the defect.", "bonds_and_near_distances_that_change_most_Å_from_0_to_-1": ["O1–Zr1 2.140 → 1.998", "O2–C1 1.289 → 1.378", "O3–C1 1.298 → 1.373", "Si2–O2 1.697 → 1.628", "O1–C1 1.236 → 1.305", "Si1–O3 1.669 → 1.623"], "columns": "atom | place at x = 0, in Å from the defect's middle | move to x = 1, in Å | moments at x = 0 and 1, in μB | Bader charges likewise", "nearest_atoms": ["Zr1 | -1.59 0.21 0.77 | 0.07 0.00 0.00 | 0.00 0.04 | 2.77 2.77", "C1 | 1.10 -0.51 -0.29 | 0.09 -0.28 0.12 | 0.00 0.53 | 2.46 1.76", "O1 | 0.30 -0.78 0.61 | -0.13 -0.06 0.02 | 0.00 0.12 | -1.30 -1.30", "O2 | 2.23 0.06 -0.04 | -0.13 0.15 0.15 | 0.00 0.11 | -1.41 -1.42", "O3 | 0.85 -0.82 -1.53 | 0.04 -0.02 0.01 | 0.00 0.10 | -1.42 -1.43", "O4 | -0.60 1.41 -0.71 | -0.02 0.11 0.05 | 0.00 0.00 | -1.56 -1.56", "O6 | -1.68 1.28 2.36 | 0.00 0.02 0.01 | 0.00 0.00 | -1.48 -1.51", "O7 | -2.44 -1.32 1.79 | -0.05 0.03 0.01 | 0.00 0.00 | -1.53 -1.55", "Si1 | 1.66 -2.00 -2.37 | -0.02 0.01 0.00 | 0.00 0.02 | 3.34 3.34", "Si2 | 3.12 -0.09 1.40 | -0.04 0.04 0.00 | 0.00 0.02 | 3.34 3.34", "O8 | 2.56 -2.65 -1.22 | 0.13 -0.05 -0.17 | 0.00 0.02 | -1.68 -1.68"]}, "curves_in_HSE06": {"columns": "x | Q in u½Å | the cell's energy in eV above its own minimum, of C_Si–Zr_Si(0) | of C_Si–Zr_Si(-1). Brackets mark a point that the curve leaves out, as one charge's electrons are changing their state there or before it, and a dash one that wasn't obtained.", "points": ["-1.14 | -3.28 | 2.594 | (3.437)", "-0.83 | -2.40 | 1.398 | 2.581", "-0.54 | -1.56 | 0.597 | 2.025", "-0.26 | -0.74 | 0.135 | 1.650", "0.00 | 0.00 | 0.000 | 1.363", "0.25 | 0.72 | 0.132 | 0.978", "0.50 | 1.44 | 0.536 | 0.519", "0.75 | 2.16 | 1.223 | 0.146", "1.00 | 2.89 | 2.193 | 0.000", "1.25 | 3.61 | 3.434 | 0.163", "1.48 | 4.27 | 4.755 | 0.603", "1.73 | 4.99 | 6.348 | 1.391", "2.00 | 5.78 | 8.175 | 2.578"]}, "host_crystal": {"primitive_cell_Å": ["4.9192 0.0000 0.0000", "-2.4596 4.2602 0.0000", "0.0000 0.0000 5.4160"], "supercell_matrix": [[-2, 1, 0], [-2, -3, 0], [2, 1, 2]], "nearest_image_Å": 13, "means_over_directions_in_r²SCAN": {"optical_permittivity": 2.4, "static_permittivity": 4.5, "mean_longitudinal_optical_phonon_meV": 124}, "masses_of_one_band_and_valley_in_HSE06": {"electron": {"density_of_states": 0.49, "harmonic_mean": 0.49}, "hole": {"density_of_states": 4.2, "harmonic_mean": 3.0}}}, "notes_on_the_results": {"notes_with_values_in_HSE06_unless_they_name_another_method": ["This C_Si–Zr_Si(0) lies 0.06 eV above the lowest that was found at that charge. The level between the two charges' lowest states is at 6.44 eV from the valence band's edge.", "In C_Si–Zr_Si(0), C has left its site.", "In C_Si–Zr_Si(-1), C has left its site.", "The search for starts, in HSE06 or r²SCAN, met a state well under its own lowest C_Si–Zr_Si(-1), at this charge or another, in which the host had rearranged further or another defect had formed. That state wasn't taken as a start.", "In DD-r²SCAN the level stops moving along the line before it reaches the conduction band. An excited state, which an extended curve may follow, or other motions could still take it there, so this doesn't show that electrons are captured slowly.", "In r²SCAN the carrier changes its orbital on the defect between the minima. The curves keep to one orbital, so barriers beyond that change are less sure.", "A level that involves a strongly relaxed state can depend on the cell. "]}, "run_times": ["HSE06 relaxation and search for lower electronic states in our DFT code, 3 runs (144 atoms): 19 to 21 s each on one H100.", "HSE06 in our DFT code: both charges' relaxations, the points of both curves, and the searches for lower electronic states (144 atoms): 160 s on one H100.", "HSE06 relaxation of the perfect supercell, and band edges in the primitive cell, in our DFT code (144 atoms): 15 s on one H200.", "HSE06 electron–phonon couplings with the band edges in our DFT code (144 atoms): 125 s on one H100.", "DD-r²SCAN in our DFT code: both charges' relaxations, the points of both curves, and the searches for lower electronic states (144 atoms): 199 s on one H100.", "DD-r²SCAN relaxation of the perfect supercell, and band edges in the primitive cell, in our DFT code (144 atoms): 14 s on one H200.", "HISS in our DFT code: both charges' relaxations, the points of both curves, and the searches for lower electronic states (144 atoms): 193 s on one H100.", "HISS relaxation of the perfect supercell, and band edges in the primitive cell, in our DFT code (144 atoms): 24 s on one H200.", "r²SCAN in our DFT code: both charges' relaxations, the points of both curves, and the searches for lower electronic states (144 atoms): 584 s on 32 vCPUs (AMD EPYC 9755).", "r²SCAN relaxation of the perfect supercell, and band edges in the primitive cell, in our DFT code (144 atoms): 10 s on 32 vCPUs (AMD EPYC)."]}